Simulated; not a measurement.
{"material": "amorphous SiO₂/largely crystalline HfO₂ with an oxide layer of 75% Ga and 25% Y", "family": "dipole layers between amorphous silica and largely crystalline hafnia", "design": {"dopant": "Ga", "codopant": "Y", "share": 25}, "added_cations_1e14_per_cm2": {"Ga": 5.44, "Y": 1.81}, "method": "Learned potentials made this structure. NEP89 quenched the two films, and PET-MAD relaxed them, and then, with every mass set to 25 u, melted the middle of the stack at 5000 K, held it at 3200 K for 4.5 ps, cooled it to 1400 K in 9 ps and then to 100 K, and relaxed it. r²SCAN at 500 eV (PAW, Γ point, dipole correction) then relaxed it for up to 12 steps, towards 0.12 eV/Å. Atoms tagged 0 stayed where the potentials put them, and those tagged 2 moved as one body. The undoped stacks' and crystalline oxides' values were calculated beforehand in the DFT code, with the same PAW files. A threshold shift is the vacuum step of a blank, which is the same stack with a layer of HfO₂, less this stack's.", "check_against_measurements": "This method missed its check: for six elements, differences between mean shifts were 0.32 V off, where 0.25 was allowed and predicting no change gives 0.44. That supports a large change's direction, and not its size. The other quantities are unchecked. No measured shift was compared for Ga. Measured with Y alone, in other stacks: −0.14 V for 0.1 nm of its oxide, and −0.22 V for 0.7 nm (Zheng et al., IEEE Transactions on Electron Devices, 2022).", "limits": "There is no silicon channel, gate metal or fixed charge, and the layer was put at the interface by hand. The potentials have no explicit long-range electrostatics. PET-MAD's energies favour large dipoles more than r²SCAN's do, so it probably exaggerates differences between layers. The slab's free faces can set its gap. The melt's height is fixed by an assumed volume for each oxide, which the added thickness mostly repeats.", "note": "This is one small glass. Its step scatters from glass to glass by 0.6 to 1.2 V, depending on the layer, so only the mean of many is a prediction. A state's shares are as the DFT code divides it among the atoms, and another division would give other shares.", "zero_of_the_shifts": "The blank only adds HfO₂ to HfO₂, which should shift nothing, yet its vacuum step lies 0.26 ± 0.05 V from that of the stack with no layer, for an unknown cause. So the zero of these shifts is unsure by about that much, and those from the blank were mostly more negative than the measured ones. This layer's mean shift is negative from the blank and positive from the stack with no layer, so the calculation doesn't show which way it moves a threshold.", "threshold_shift_of_all_cells_V": {"mean": -0.03, "standard_error": 0.063, "cells": 128, "mean_from_the_stack_with_no_layer": 0.234}, "r2SCAN": {"vacuum_step_hafnia_less_silica_eV": -0.575, "slab_gap_eV": 4.14, "highest_filled_state_shares": {"O": 0.96, "Si": 0.0, "Hf": 0.04, "Y": 0.0, "Ga": 0.0}, "lowest_empty_state_shares": {"O": 0.61, "Si": 0.05, "Hf": 0.1, "Y": 0.02, "Ga": 0.22}, "threshold_shift_V": -0.72, "largest_force_left_eV_per_angstrom": 0.114, "dopants": {"Ga": {"effective_coordination_number": 4.01, "oxygen_bond_angstrom": 1.873, "share_of_its_oxygens_on_Si": 0.33, "share_of_its_oxygens_on_Hf": 0.62}, "Y": {"effective_coordination_number": 4.8, "oxygen_bond_angstrom": 2.265, "share_of_its_oxygens_on_Si": 0.33, "share_of_its_oxygens_on_Hf": 0.56}}, "Si_O_Si_bridges": 43, "oxygens_on_one_Si": 10, "O_O_bonds": 0}, "structure_from_the_learned_potentials": {"cell_angstrom": [10.5, 10.5, 29.0], "elements": "O O Si O O O O Si O O O Si O O O Si O Si Si O O O O O O O Si O Si Si O O O Si O O Si O Si O Si O O O O Si O O Si O Si O O O O Si O O Si O O Si Si O O Si Si O Si Si O O O O Hf O O O O O O O O O Hf Hf O Hf Hf O O Hf O Hf O O O Hf O Hf Hf O O O O O O Hf Hf O O O Hf Hf O O Hf O Hf O O Hf O O O Hf O O O O Hf Hf O Hf O O O Hf O O O O Hf Hf Y Ga O O Ga O Ga O Ga O O O O Ga Y O O Ga O O", "tags": "10001001100001100100101100100110101011111001100111110011100001001111001122121112221222121112211211212121222122111212121122221221111222112111212111111111111111111111", "positions_angstrom": [[6.491, 9.133, 10.121], [10.329, 9.98, 5.678], [3.38, 1.358, 6.381], [6.757, 5.049, 8.575], [0.667, 9.371, 10.262], [6.169, 8.656, 5.878], [4.841, 9.188, 8.06], [1.165, 8.366, 11.453], [8.344, 7.01, 17.629], [3.032, 5.545, 5.453], [8.821, 7.913, 5.754], [7.364, 7.682, 6.421], [7.902, 3.769, 6.606], [8.168, 7.17, 10.363], [3.07, 2.098, 10.709], [0.332, 0.782, 6.496], [10.494, 8.426, 7.786], [4.046, 2.091, 9.448], [10.331, 9.633, 8.875], [9.469, 2.91, 8.602], [8.992, 4.732, 10.523], [4.723, 3.605, 9.202], [4.448, 6.198, 9.775], [4.98, 0.731, 9.907], [10.488, 4.592, 6.898], [1.016, 7.548, 5.487], [10.045, 3.687, 9.917], [3.54, 8.05, 6.115], [9.413, 3.357, 7.041], [3.646, 7.191, 10.802], [8.484, 1.819, 17.496], [0.295, 0.471, 8.1], [10.285, 2.606, 11.09], [10.304, 8.426, 6.156], [6.427, 5.099, 11.035], [1.853, 0.997, 6.061], [9.558, 10.031, 13.845], [10.07, 0.562, 12.691], [1.832, 3.306, 14.037], [6.979, 4.679, 16.036], [9.795, 2.184, 12.591], [9.912, 2.078, 6.174], [6.963, 6.157, 6.118], [3.839, 6.706, 12.336], [0.846, 4.532, 9.372], [3.625, 4.202, 6.219], [1.872, 6.428, 7.618], [0.232, 9.461, 14.774], [7.763, 8.426, 9.471], [2.04, 7.248, 10.638], [5.535, 4.952, 9.671], [2.069, 9.221, 12.584], [3.558, 1.579, 7.988], [3.666, 2.724, 5.529], [2.721, 1.941, 13.926], [5.072, 9.629, 9.593], [8.108, 4.171, 18.28], [4.324, 0.111, 5.914], [2.386, 6.914, 6.135], [5.187, 4.408, 6.586], [7.48, 7.823, 8.021], [9.252, 7.279, 13.278], [4.714, 9.126, 6.459], [2.556, 3.998, 7.442], [0.07, 7.507, 12.302], [7.929, 5.758, 11.127], [3.093, 5.866, 13.529], [0.274, 2.96, 13.645], [6.7, 4.818, 6.964], [1.29, 4.928, 7.854], [8.241, 6.159, 12.66], [8.804, 9.65, 9.36], [6.471, 5.773, 23.483], [1.221, 8.527, 21.722], [2.965, 3.178, 18.232], [1.213, 5.799, 21.531], [9.538, 6.74, 14.77], [1.968, 3.994, 15.524], [4.447, 1.906, 17.477], [4.725, 8.529, 21.71], [4.724, 0.554, 21.526], [6.472, 0.523, 23.478], [6.452, 9.883, 16.239], [2.969, 5.774, 23.477], [9.974, 9.647, 22.02], [8.219, 1.81, 23.115], [2.994, 7.169, 19.491], [8.22, 7.059, 23.113], [1.196, 0.654, 19.401], [1.263, 2.021, 17.858], [1.353, 4.499, 18.022], [4.721, 1.812, 23.109], [4.72, 3.277, 21.72], [4.752, 0.608, 19.367], [4.825, 4.499, 17.706], [9.971, 8.212, 23.547], [4.611, 9.704, 17.896], [8.204, 0.706, 19.435], [6.469, 8.214, 23.534], [4.792, 5.943, 19.401], [4.721, 7.064, 23.104], [6.545, 1.967, 15.715], [6.469, 2.964, 23.544], [6.462, 1.866, 19.122], [1.217, 3.274, 21.719], [9.968, 5.77, 23.483], [8.227, 8.524, 21.722], [6.571, 8.303, 17.546], [9.966, 4.394, 22.012], [9.968, 2.962, 23.54], [6.387, 4.746, 19.955], [10.04, 4.645, 19.833], [8.156, 5.858, 19.407], [2.968, 4.395, 22.012], [9.917, 9.909, 19.932], [2.974, 8.213, 23.534], [2.888, 8.538, 17.924], [9.974, 0.521, 23.492], [10.04, 3.362, 18.176], [6.479, 7.172, 19.334], [2.968, 2.963, 23.54], [2.974, 9.646, 22.009], [8.226, 0.548, 21.535], [4.722, 5.799, 21.527], [8.416, 9.667, 17.863], [1.219, 1.81, 23.112], [2.975, 0.522, 23.476], [4.653, 7.134, 17.509], [6.639, 7.242, 15.828], [6.5, 9.964, 19.876], [6.563, 3.086, 17.443], [6.471, 4.395, 22.014], [8.217, 3.27, 21.72], [1.218, 7.061, 23.111], [9.919, 1.886, 19.636], [3.039, 1.859, 19.689], [8.218, 5.798, 21.531], [1.297, 6.013, 19.376], [3.097, 4.594, 19.819], [2.925, 9.858, 19.78], [1.216, 0.552, 21.531], [8.507, 0.48, 14.687], [6.478, 9.646, 22.009], [5.32, 5.8, 16.065], [3.475, 0.746, 12.306], [7.008, 1.575, 13.899], [8.204, 2.469, 12.861], [10.086, 7.134, 19.465], [7.924, 0.441, 16.405], [4.314, 5.435, 14.484], [1.849, 8.668, 14.483], [1.552, 6.928, 17.32], [9.934, 8.665, 18.483], [5.377, 0.798, 13.529], [2.039, 6.783, 14.424], [1.055, 9.53, 18.025], [4.06, 8.793, 10.579], [1.08, 5.513, 16.177], [4.611, 0.428, 15.793], [3.055, 9.255, 15.748], [2.342, 4.516, 13.018], [8.455, 5.934, 16.051], [9.89, 4.789, 16.506], [8.641, 8.802, 13.284]]}, "structure_after_r2SCAN": {"cell_angstrom": [10.5, 10.5, 29.0], "elements": "O O Si O O O O Si O O O Si O O O Si O Si Si O O O O O O O Si O Si Si O O O Si O O Si O Si O Si O O O O Si O O Si O Si O O O O Si O O Si O O Si Si O O Si Si O Si Si O O O O Hf O O O O O O O O O Hf Hf O Hf Hf O O Hf O Hf O O O Hf O Hf Hf O O O O O O Hf Hf O O O Hf Hf O O Hf O Hf O O Hf O O O Hf O O O O Hf Hf O Hf O O O Hf O O O O Hf Hf Y Ga O O Ga O Ga O Ga O O O O Ga Y O O Ga O O", "tags": "10001001100001100100101100100110101011111001100111110011100001001111001122121112221222121112211211212121222122111212121122221221111222112111212111111111111111111111", "positions_angstrom": [[6.503, 9.152, 10.118], [10.329, 9.98, 5.678], [3.38, 1.358, 6.381], [6.757, 5.049, 8.575], [0.711, 9.387, 10.212], [6.169, 8.656, 5.878], [4.841, 9.188, 8.06], [1.202, 8.305, 11.318], [8.257, 6.988, 17.213], [3.032, 5.545, 5.453], [8.821, 7.913, 5.754], [7.364, 7.682, 6.421], [7.902, 3.769, 6.606], [8.135, 7.143, 10.343], [3.047, 2.081, 10.672], [0.332, 0.782, 6.496], [10.494, 8.426, 7.786], [4.041, 2.101, 9.436], [10.331, 9.633, 8.875], [9.469, 2.91, 8.602], [8.957, 4.703, 10.484], [4.723, 3.605, 9.202], [4.492, 6.234, 9.645], [4.981, 0.74, 9.893], [10.488, 4.592, 6.898], [1.016, 7.548, 5.487], [10.064, 3.711, 9.895], [3.54, 8.05, 6.115], [9.413, 3.357, 7.041], [3.648, 7.194, 10.661], [8.588, 1.899, 17.153], [0.295, 0.471, 8.1], [10.458, 2.676, 11.044], [10.304, 8.426, 6.156], [6.394, 5.093, 11.028], [1.853, 0.997, 6.061], [9.644, 10.032, 13.602], [10.2, 0.557, 12.473], [1.968, 3.199, 13.954], [7.08, 4.81, 15.655], [9.925, 2.176, 12.494], [9.912, 2.078, 6.174], [6.963, 6.157, 6.118], [3.791, 6.65, 12.166], [0.843, 4.582, 9.365], [3.625, 4.202, 6.219], [1.872, 6.428, 7.618], [0.28, 9.453, 14.571], [7.763, 8.419, 9.472], [2.061, 7.246, 10.417], [5.533, 4.954, 9.65], [2.11, 9.106, 12.458], [3.558, 1.579, 7.988], [3.666, 2.724, 5.529], [2.878, 1.847, 13.845], [5.094, 9.642, 9.577], [8.215, 4.268, 17.895], [4.324, 0.111, 5.914], [2.386, 6.914, 6.135], [5.187, 4.408, 6.586], [7.48, 7.823, 8.021], [9.3, 7.296, 13.097], [4.714, 9.126, 6.459], [2.556, 3.998, 7.442], [0.113, 7.389, 12.099], [7.907, 5.728, 11.101], [3.119, 5.752, 13.344], [0.398, 2.834, 13.631], [6.7, 4.818, 6.964], [1.29, 4.928, 7.854], [8.255, 6.139, 12.618], [8.813, 9.635, 9.375], [6.565, 5.907, 23.123], [1.315, 8.661, 21.363], [3.049, 3.291, 17.832], [1.307, 5.933, 21.171], [9.635, 6.882, 14.601], [2.194, 3.944, 15.404], [4.522, 1.952, 17.149], [4.819, 8.663, 21.351], [4.818, 0.688, 21.166], [6.565, 0.657, 23.119], [6.533, 10.07, 15.978], [3.063, 5.908, 23.117], [10.068, 9.781, 21.66], [8.313, 1.944, 22.756], [3.052, 7.284, 19.212], [8.314, 7.193, 22.753], [1.307, 0.787, 19.048], [1.335, 2.118, 17.498], [1.419, 4.6, 17.726], [4.815, 1.946, 22.75], [4.814, 3.412, 21.36], [4.841, 0.721, 19.005], [4.944, 4.556, 17.342], [10.065, 8.346, 23.188], [4.72, 9.745, 17.583], [8.284, 0.81, 19.096], [6.563, 8.348, 23.175], [4.868, 6.04, 19.059], [4.815, 7.198, 22.744], [6.587, 2.113, 15.363], [6.563, 3.098, 23.184], [6.557, 1.984, 18.765], [1.311, 3.409, 21.36], [10.062, 5.904, 23.123], [8.321, 8.658, 21.363], [6.577, 8.403, 17.177], [10.06, 4.528, 21.653], [10.062, 3.096, 23.181], [6.478, 4.848, 19.582], [10.106, 4.771, 19.486], [8.205, 5.966, 19.035], [3.061, 4.529, 21.653], [10.019, 10.029, 19.58], [3.068, 8.348, 23.174], [2.995, 8.611, 17.637], [10.068, 0.656, 23.132], [10.13, 3.44, 17.856], [6.538, 7.299, 19.004], [3.062, 3.097, 23.18], [3.068, 9.78, 21.649], [8.32, 0.682, 21.175], [4.816, 5.933, 21.168], [8.523, 9.71, 17.522], [1.313, 1.944, 22.752], [3.069, 0.656, 23.117], [4.68, 7.164, 17.215], [6.48, 7.487, 15.416], [6.601, 10.1, 19.524], [6.648, 3.192, 17.094], [6.565, 4.529, 21.654], [8.311, 3.405, 21.36], [1.312, 7.195, 22.752], [10.011, 1.998, 19.304], [3.114, 1.98, 19.312], [8.312, 5.932, 21.171], [1.364, 6.128, 19.044], [3.199, 4.703, 19.444], [3.028, 9.983, 19.431], [1.31, 0.686, 21.171], [8.579, 0.49, 14.395], [6.571, 9.781, 21.649], [5.414, 5.901, 15.722], [3.545, 0.645, 12.157], [7.075, 1.616, 13.629], [8.339, 2.499, 12.667], [10.131, 7.242, 19.011], [8.07, 0.488, 16.122], [4.393, 5.332, 14.208], [1.882, 8.607, 14.332], [1.659, 7.014, 17.008], [10.071, 8.82, 18.131], [5.469, 0.795, 13.225], [2.072, 6.666, 14.27], [1.177, 9.655, 17.681], [4.071, 8.804, 10.542], [1.242, 5.563, 15.884], [4.659, 0.524, 15.472], [3.15, 9.255, 15.465], [2.369, 4.395, 12.866], [8.623, 5.874, 15.759], [10.066, 4.769, 16.096], [8.74, 8.827, 12.977]]}, "run_times": ["melt and quench of 2 cells with the learned potential PET-MAD, 64 runs (164 atoms): 2,656 to 9,174 s each on 4 vCPUs (AMD EPYC, Intel Xeon).", "r²SCAN relaxation, 128 runs (164 atoms): 116 to 869 s each on 16 vCPUs (AMD EPYC, Intel Xeon).", "HSE06 single point, 4 runs (164 atoms): 796 to 1,583 s each on 16 vCPUs (Intel Xeon)."]}